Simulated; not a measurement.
{"formula": "BaAl4Se7", "space_group": "Pc", "property": "relaxed structure and ground state", "method": {"name": "vdW-DF3-opt2", "program": "VASP 6.6.1", "in_general": "The crystal is relaxed with density functional theory in VASP, a plane-wave PAW code, using vdW-DF3-opt2, a nonlocal van der Waals functional, with spin. DFT starts from a learned potential's guess (PET-MAD or PET-OMat) where that lies near the starting structure, and from the starting structure too where the guess goes far. A few collinear magnetic orders are tried wherever a moment survives, and the relaxation keeps the starting symmetry unless such an order lowers it. All this is at 0 K, for perfectly ordered crystals, without zero-point energy, spin–orbit coupling or a Hubbard U. VASP gives the energies, forces and stresses, and our own optimiser moves the atoms and the cell, with the stress corrected for the finite cutoff."}, "values": {"volume_Å3_per_atom": 26.09, "density_g_per_cm3": 4.23, "formation_energy_eV_per_atom": -1.121, "band_gap_eV": 2.41, "least_direct_gap_eV": 2.41, "magnetic_order": "none"}, "structure": {"cell": {"a": 7.654, "b": 6.522, "c": 14.674, "beta": 121.25}, "sites": [["Ba", "2a", 0, 0.1514, 0], ["Al", "2a", 0.0738, 0.3411, 0.3203], ["Al", "2a", 0.3288, 0.1374, 0.8211], ["Al", "2a", 0.5596, 0.3326, 0.306], ["Al", "2a", 0.567, 0.4926, 0.0458], ["Se", "2a", -0.002, -0.0063, 0.2682], ["Se", "2a", 0.2401, 0.3907, 0.5062], ["Se", "2a", 0.2377, 0.4841, 0.7381], ["Se", "2a", 0.4663, 0.0081, 0.2219], ["Se", "2a", 0.5649, 0.1371, 0.0081], ["Se", "2a", 0.7499, 0.471, 0.7433], ["Se", "2a", 0.7845, 0.3451, 0.494]], "relaxed_in": "vdW-DF3-opt2", "starting_structure": "a measured one from the Crystallography Open Database", "before_relaxation": {"space_group": "Pc", "cell": {"a": 7.556, "b": 6.452, "c": 14.574, "beta": 121.23}, "sites": [["Ba", "2a", 0, 0.1407, 0], ["Al", "2a", 0.0733, 0.3463, 0.3164], ["Al", "2a", 0.3305, 0.1349, 0.8208], ["Al", "2a", 0.5577, 0.3379, 0.304], ["Al", "2a", 0.5623, 0.4901, 0.0431], ["Se", "2a", 0.0007, 0.0005, 0.2641], ["Se", "2a", 0.236, 0.3924, 0.5004], ["Se", "2a", 0.2373, 0.4784, 0.7371], ["Se", "2a", 0.472, 0.0114, 0.2268], ["Se", "2a", 0.5533, 0.1367, 0.0043], ["Se", "2a", 0.7458, 0.474, 0.7389], ["Se", "2a", 0.775, 0.353, 0.4914]]}}, "measured": ["Measured at 93 K: a = 7.556 Å, b = 6.452 Å, c = 14.574 Å and β = 121.23° (Mei et al., Dalton Transactions, 2011; COD 7015593). The relaxed volume is 3.1% larger. In the measured cell, the relaxed fractional coordinates put every atom within 0.10 Å of its measured place."], "notes_on_the_results": {"notes": ["Relaxed BaAl₄Se₇: space group Pc, 24 atoms in the primitive cell, 26.09 Å³ per atom, 4.23 g/cm³", "Neighbours: Ba has 11 Se at 3.39 to 4.14 Å [1 more Se at 4.26 Å]. Al1, Al2, Al3 and Al4 have 4 Se at 2.36 to 2.49 Å [AlSe₄ tetrahedron, angles 98 to 126°]. Se1, Se2 and Se4 have 2 Al at 2.36 to 2.39 Å (98 to 101° apart) and 2 Ba (1 at 3.48 to 3.52 and 1 at 3.96 to 4.14 Å). Se3 and Se6 have 3 Al at 2.43 to 2.49 Å and 1 Ba at 3.82 to 3.84 Å. Se5 has 2 Al at 2.38 Å (100° apart) and 1 Ba at 3.39 Å. Se7 has 2 Al at 2.38 and 2.40 Å (100° apart) and 2 Ba at 3.61 and 3.66 Å. The shortest Al–Al distance is 3.60 Å.", "Formation energy: −1.121 eV per atom, from bcc Ba (space group Im-3m), fcc Al (space group Fm-3m) and trigonal Se (space group P3_121).", "Magnetism: no moments survive from a start with parallel spins.", "Band gap (vdW-DF3-opt2): 2.41 eV, direct, at the zone-boundary point k = (0, 0.5, 0). Here k is in the reciprocal axes of the conventional cell."]}, "run_times": {"this_calculation": ["The learned potential PET-MAD, first guess at the structure, which DFT may not use (24 atoms): 9 s on 4 vCPUs (AMD EPYC).", "VASP, vdW-DF3-opt2 single point, 2 runs (24 atoms): 69 s (8 k-points, spin-polarised, light settings) and 1.7 min (36 k-points) on 32 vCPUs (AMD EPYC).", "The learned potential PET-OMat, finite-difference Hessian to precondition DFT's relaxation (24 atoms): 14 s on 4 vCPUs (AMD EPYC).", "VASP, vdW-DF3-opt2 relaxation (24 atoms, 8 k-points, 4 steps): 3.1 min on 32 vCPUs (AMD EPYC).", "VASP, vdW-DF3-opt2 single point with band energies (24 atoms, 18 k-points, bands at 69 k-points): 3.3 min on 32 vCPUs (AMD EPYC).", "Together these used 5.0 vCPU-hours."]}}